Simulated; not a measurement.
{"formula": "Sc2ZrFe", "space_group": "Cmcm", "property": "magnetic ordering temperature, exchange couplings and magnons", "method": {"name": "r²SCAN linear response, with a classical Monte Carlo", "program": "The DFT code and UppASD 6.0.2"}, "notes": ["The spins are turned slightly, with all the electrons free to relax, and the energy is mapped on E = −Σ J e·e over pairs of unit vectors, so a positive J favours parallel spins.", "The Curie–Weiss temperature is much rougher than an ordering temperature, and can have the wrong sign where couplings compete.", "A coupling's neighbours are the number of such pairs that an atom of its first site has, on average.", "The remaining notes are on the crystal's structure and ground state.", "r²SCAN puts the magnetic metals Cr, Fe and Co too low in energy beside many of their compounds, so one that has been made can seem unstable, most of all where that element is among its competing phases.", "r²SCAN can give a metal moments that are too large, or that the real one lacks, and can choose the wrong order."], "caution": "Some of these results are doubtful; see the notes after them.", "values": {"neel_temperature_K": 550, "mean_field_temperature_K": 717, "curie_weiss_temperature_K": -3.1, "model_keeps_the_order": true, "magnon_bandwidth_meV": 271, "fastest_magnon_speed_km_per_s": 78, "slowest_magnon_speed_km_per_s": 46, "mean_spins_by_hirshfeld_partitioning_μB": {"Fe": 1.77}, "chief_couplings": [{"pair": "Fe–Fe", "distance_Å": 3.44, "neighbours": 2, "spins": "parallel", "J_meV": 32.8}, {"pair": "Fe–Fe", "distance_Å": 4.62, "neighbours": 4, "spins": "opposed", "J_meV": -16.9}, {"pair": "Fe–Fe", "distance_Å": 5.83, "neighbours": 4, "spins": "parallel", "J_meV": 1.7}, {"pair": "Fe–Fe", "distance_Å": 6.71, "neighbours": 4, "spins": "opposed", "J_meV": -1.9}, {"pair": "Fe–Fe", "distance_Å": 6.83, "neighbours": 2, "spins": "opposed", "J_meV": -5.1}, {"pair": "Fe–Fe", "distance_Å": 6.88, "neighbours": 2, "spins": "parallel", "J_meV": 5.9}]}, "structure": {"cell": {"a": 3.442, "b": 11.131, "c": 8.571}, "sites": [["Sc", "8f", 0, 0.1391, 0.0634], ["Zr", "4c", 0, 0.4335, 0.25], ["Fe", "4c", 0, 0.761, 0.25]], "relaxed_in": "r²SCAN", "starting_structure": "a calculated one from the Alexandria database"}, "ground_state": {"method": "r²SCAN", "program": "dft", "energy_above_hull_meV_per_atom": 96, "magnetic_order": "antiferromagnetic"}, "notes_on_the_results": {"notes": ["In this calculation it is a metal. The moments on Sc (0.13 μB) and Zr (0.67 μB) count as induced, and not as spins. Induced moments are by Hirshfeld's partitioning. The spins of Fe are given the atoms' own moments, by Hirshfeld's partitioning, since the DFT code's figure for the moment that turns with each is much smaller, or of the other sign. The magnons depend on that choice, and are rough.", "All of one atom's couplings add up to: Fe +185 meV. In such a sum each counts as positive where it favours this order. The model fades them out between 12 and 24 Å, and each sum is of the faded ones, though the chief couplings are given whole. In the model, parallel spins lie 93 meV per spin above this order, with the structure held.", "In the model this order is stable against every small turn, so no spiral, canting or other order lies lower.", "The magnons are from linear spin-wave theory without anisotropy. The higher magnons would be broadened by the electrons' spin flips.", "The response is on a k-mesh of 648 points, with a smearing of 0.1 eV.", "A metal's distant couplings converge slowly. In our test on 142 metals of up to 16 atoms, by the force theorem, a k-mesh 1.5 times as fine, with the couplings faded out by 36 Å, changed the mean-field temperature by a median 1%. It changed those stiffnesses and magnon speeds that we would give as values by a median 3%, and one in ten by over 14%, and it reversed the order's stability against small turns in 9 of the metals."]}, "run_times": {"this_property": ["r²SCAN single point (8 atoms, 96 k-points, spin-polarised, light settings): 20 s on 4 vCPUs (AMD EPYC).", "r²SCAN single point with exchange couplings (8 atoms, 648 k-points, spin-polarised): 15 min on 16 vCPUs (Intel Xeon).", "UppASD, classical Heisenberg Monte Carlo temperature scan with the model's ground state and spin waves (2 spins and 692 couplings per cell, supercells of some thousands of spins): 4.9 min on 2 vCPUs (AMD EPYC).", "Together these used 4.3 vCPU-hours."]}}